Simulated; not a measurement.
{"formula": "Ni3Pt5", "space_group": "Cmmm", "property": "magnetic moments under pressure", "method": {"name": "r²SCAN, from cells of slightly less and more volume with the shape and atoms relaxed, at 0 K", "program": "dft", "known_error": "In our tests of r²SCAN on three strongly magnetic metals, the net moment's fall with pressure was within 12% of the measured one in two of them, but three times too small in YFe₂, and in 29 crystals whose d ln m/d ln V was 1 or more, another meta-GGA found no magnetic order in half, and typically differed by a factor of two in the rest."}, "notes": ["The values leave out spin–orbit coupling.", "The remaining notes are on the crystal's structure and ground state.", "r²SCAN can give a metal moments that are too large, or that the real one lacks, and can choose the wrong order."], "caution": "Some of these results are doubtful; see the notes after them.", "structure": {"cell": {"a": 7.456, "b": 7.703, "c": 3.83}, "sites": [["Ni", "2a", 0, 0, 0], ["Ni", "4j", 0, 0.2551, 0.5], ["Pt", "2b", 0.5, 0, 0], ["Pt", "4e", 0.25, 0.25, 0], ["Pt", "4h", 0.234, 0, 0.5]], "relaxed_in": "r²SCAN", "starting_structure": "a calculated one from the Alexandria database"}, "values": {"log_moment_slope_with_log_volume": 1.34, "hydrostatic_bulk_modulus_GPa": 238}, "ground_state": {"method": "r²SCAN", "program": "dft", "energy_above_hull_meV_per_atom": 29, "magnetic_order": "ferromagnetic"}, "notes_on_the_results": {"notes": ["With 2% less and more volume (steps of 0.02 in ln V), and the shape and atoms relaxed, in the same magnetic order, the pressure changes by +5.01 and −4.52 GPa, which is a bulk modulus of 238 GPa. Each 1% of volume changes a by 0.39%, b by 0.28% and c by 0.33%.", "The integral of the spin density's size, which is 0.66 μB per atom, changes by −2.83% when squeezed and by +2.53% when stretched, so d ln m/d ln V is 1.34. The net moment changes by −0.128 and +0.113 μB per formula unit.", "Its elastic constants didn't settle whether the structure is mechanically stable, and these results are for it with its symmetry kept.", "The remaining notes are on the crystal's structure and ground state.", "Another structure of this formula, one from Alexandria in space group P4/mmm, lies 27 meV per atom below the crystal."]}, "run_times": {"this_property": ["r²SCAN relaxation in a fixed cell, 6 runs (8 atoms, 800 k-points, spin-polarised): from 17 s (1 step) to 38 s (4 steps) on 16 vCPUs (AMD EPYC), summing to 2.7 min."]}}